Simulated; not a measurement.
{"formula": "C21H13CdNO4", "space_group": "P-1", "property": "effective masses", "method": {"name": "r²SCAN+rVV10 without spin–orbit coupling or phonons, as the bare bands' conductivity masses, averaged over each edge's carriers at 300 K", "program": "The DFT code and BoltzTraP2 26.3.1"}, "notes": ["A carrier's mass is the harmonic mean over directions.", "The distance to the next band is the least at one k-point, among the states within 0.1 eV of the edge.", "A density-of-states mass gives the effective density of states at 300 K, and can lie under the conductivity mass where a band isn't parabolic.", "Coordinates of k are in the reciprocal axes of the conventional cell.", "The remaining notes are on the crystal's structure and ground state.", "The gap in r²SCAN+rVV10 is typically 20 to 30% too narrow, by our tests."], "caution": "Some of these results are doubtful; see the notes after them.", "values": {"electron_mass_mₑ": 10, "electron_masses_by_direction_mₑ": {"at 8° from [111]": 5.6, "at 10° from a": 14, "at 11° from [01−1]": 28}, "electron_density_of_states_mass_mₑ": 6.1, "effective_density_of_conduction_states_at_300_K_per_cm3": 3.8e+20, "conduction_bottom_at": "Γ", "distance_to_the_next_conduction_band_eV": 0.0, "hole_mass_mₑ": 7.3, "hole_masses_by_direction_mₑ": {"at 18° from [1−1−1]": 4.0, "at 10° from [111]": 7.4, "at 12° from [01−1]": 35}, "hole_density_of_states_mass_mₑ": 6.6, "effective_density_of_valence_states_at_300_K_per_cm3": 4.3e+20, "valence_top_at": "zone-boundary point k = (0.5, −0.5, 0.5)", "distance_to_the_next_valence_band_eV": 0.0}, "structure": {"cell": {"a": 7.675, "b": 10.469, "c": 11.573, "alpha": 111.43, "beta": 94.89, "gamma": 106.32}, "sites": [["N", "2i", 0.1622, 0.3448, 0.1148], ["H", "2i", 0.0319, 0.327, 0.3797], ["H", "2i", 0.0654, 0.4766, 0.2534], ["H", "2i", 0.1093, 0.0973, 0.2994], ["H", "2i", 0.1701, 0.2544, 0.718], ["H", "2i", 0.209, 0.9236, 0.1279], ["H", "2i", 0.2861, 0.2551, 0.9052], ["H", "2i", 0.317, 0.8608, 0.9281], ["H", "2i", 0.3002, 0.7251, 0.7247], ["H", "2i", 0.3776, 0.1502, 0.5907], ["H", "2i", 0.3605, 0.0296, 0.8175], ["H", "2i", 0.3636, 0.7241, 0.517], ["H", "2i", 0.4176, 0.9618, 0.3989], ["H", "2i", 0.4781, 0.6183, 0.3228], ["Cd", "2i", 0.2576, 0.5198, 0.0392], ["C", "2i", 0.0509, 0.1654, 0.6512], ["C", "2i", 0.0786, 0.0581, 0.5446], ["C", "2i", 0.079, 0.2915, 0.2914], ["C", "2i", 0.0998, 0.3773, 0.221], ["C", "2i", 0.1224, 0.1662, 0.2476], ["C", "2i", 0.126, 0.8418, 0.33], ["C", "2i", 0.1586, 0.7267, 0.2201], ["C", "2i", 0.1841, 0.1254, 0.1325], ["C", "2i", 0.2039, 0.2193, 0.0676], ["C", "2i", 0.2263, 0.9959, 0.0793], ["C", "2i", 0.2584, 0.0627, 0.5225], ["C", "2i", 0.281, 0.9579, 0.4177], ["C", "2i", 0.2683, 0.1823, 0.9534], ["C", "2i", 0.2868, 0.9613, 0.9673], ["C", "2i", 0.309, 0.0559, 0.9047], ["C", "2i", 0.3678, 0.5508, 0.8345], ["C", "2i", 0.3615, 0.6497, 0.6665], ["C", "2i", 0.3968, 0.6489, 0.5522], ["C", "2i", 0.4067, 0.5516, 0.7113], ["C", "2i", 0.4778, 0.5499, 0.4777], ["C", "2i", 0.4853, 0.4542, 0.6403], ["O", "2i", 0.0245, 0.6323, 0.1317], ["O", "2i", 0.2824, 0.6302, 0.8955], ["O", "2i", 0.324, 0.7265, 0.2213], ["O", "2i", 0.4181, 0.4647, 0.8739]], "relaxed_in": "r²SCAN+rVV10", "starting_structure": "a measured one from the Crystallography Open Database"}, "ground_state": {"method": "r²SCAN+rVV10", "program": "dft", "energy_above_hull_meV_per_atom": 168, "magnetic_order": "none"}, "notes_on_the_results": {"on_the_method": {"known_error": "We have no test on bands as narrow as its electrons' and holes', whose masses depend strongly on the functional, and whose real carriers often hop as small polarons."}}, "run_times": {"this_property": ["r²SCAN+rVV10 single point with band energies, 5 runs (80 atoms, 12 k-points): from 30 s (bands at 42 k-points) to 1.8 min (bands at 320 k-points) on 16 vCPUs (AMD EPYC), summing to 6.0 min.", "BoltzTraP2, band interpolation and Boltzmann transport (80 atoms, 8 bands, 338 irreducible k-points): 4 s on 4 vCPUs (AMD EPYC).", "Together these used 96 vCPU-minutes."]}}